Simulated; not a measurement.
{"material": "amorphous Zr₆₇Y₂₆Si₇ oxynitride with 36% N", "nominal_atomic_percent": {"N": 22.07, "O": 39.24, "Si": 2.71, "Y": 10.06, "Zr": 25.92}, "how_its_cells_were_made": "The learned potential PET-MAD-S 1.6 cooled 6 melts of about 100 atoms (starting temperature 3900 to 4400 K) at 87 to 290 K/ps, with its pressure corrected to DFT's, to 45% of their starting temperature, and then to 300 K in a few ps. VASP, in r²SCAN+rVV10 without spin, then relaxed each glass's atoms and volume at 0 K. Springs kept the hot anions from pairing. So fast a quench leaves more disorder than a real glass has, and the composition may really crystallise or unmix.", "cell": "Number 3 of 6. One cell's values scatter about the glass's.", "atoms_in_the_cell": {"N": 22, "O": 40, "Si": 3, "Y": 10, "Zr": 26}, "structure": {"method": "A learned potential's quench, last relaxed in r²SCAN+rVV10 by our DFT code.", "cubic_cell_side_angstrom": 10.984, "positions_angstrom": {"N": [[3.24, 5.99, 0.19], [9.49, 2.85, 10.18], [3.48, 8.16, 8.56], [1.34, 7.47, 2.92], [0.76, 10.24, 4.07], [1.13, 5.11, 5.19], [0.45, 2.41, 4.73], [10.02, 6.92, 7.58], [0.16, 3.75, 7.25], [3.55, 10.11, 3.42], [6.1, 8.89, 4.05], [3.8, 2.7, 0.81], [3.37, 10.24, 0.7], [3.95, 1.59, 4.08], [4.72, 2.99, 8.94], [2.73, 2.87, 6.13], [8.19, 5.38, 9.6], [4.6, 6.49, 5.2], [8.64, 6.49, 4.69], [1.6, 7.65, 5.94], [8.58, 0.18, 1.54], [6.62, 0.77, 4.82]], "O": [[1.69, 3.57, 9.83], [7.69, 9.59, 7.02], [1.66, 1.15, 2.43], [9.54, 10.49, 10.09], [8.5, 3.45, 4.52], [10.05, 7.17, 0.79], [2.91, 5.54, 7.77], [0.72, 6.09, 9.74], [1.83, 1.21, 8.44], [9.18, 0.72, 4.22], [10.17, 2.53, 2.09], [7.45, 8.2, 1.24], [3.26, 4.69, 3.37], [5.33, 0.73, 7.0], [0.76, 4.78, 1.79], [8.52, 8.2, 9.8], [6.55, 5.54, 0.61], [6.73, 0.47, 9.75], [4.55, 9.02, 6.51], [5.29, 5.69, 9.04], [6.46, 7.64, 8.06], [0.1, 10.03, 1.43], [7.0, 2.66, 0.42], [4.3, 7.37, 2.61], [1.69, 8.42, 0.22], [9.36, 8.71, 3.09], [5.75, 0.64, 1.74], [6.43, 6.27, 3.25], [10.18, 0.95, 7.73], [8.83, 5.03, 2.14], [2.9, 0.0, 6.22], [4.02, 0.29, 9.3], [5.74, 3.23, 6.05], [5.5, 8.59, 10.55], [0.8, 1.15, 10.73], [7.08, 5.52, 6.67], [5.94, 3.7, 3.38], [9.72, 8.94, 5.9], [7.63, 2.16, 7.2], [1.05, 9.62, 8.51]], "Si": [[6.42, 1.69, 6.21], [1.17, 3.5, 5.86], [5.34, 7.37, 3.91]], "Y": [[7.35, 1.83, 2.93], [6.72, 4.05, 8.23], [10.45, 4.24, 3.5], [9.54, 2.05, 5.98], [9.81, 9.84, 8.03], [8.04, 9.91, 4.74], [5.84, 9.83, 8.38], [4.77, 5.03, 1.77], [1.38, 2.89, 0.95], [5.55, 9.42, 1.73]], "Zr": [[4.8, 10.47, 4.97], [7.16, 4.9, 4.74], [5.14, 1.69, 10.48], [8.32, 4.19, 0.33], [1.99, 0.95, 4.62], [0.15, 2.42, 8.91], [8.35, 6.95, 2.61], [8.45, 1.1, 10.65], [6.77, 6.96, 10.15], [8.28, 7.32, 6.64], [9.28, 9.3, 0.76], [3.36, 4.63, 9.55], [9.8, 6.62, 9.59], [2.43, 9.15, 7.07], [1.99, 10.77, 10.03], [2.52, 6.43, 4.29], [3.77, 1.01, 2.1], [3.56, 1.69, 7.66], [3.54, 7.97, 10.54], [4.17, 3.46, 4.67], [0.88, 5.93, 7.19], [1.96, 9.45, 2.21], [1.09, 6.5, 0.87], [0.04, 8.44, 4.45], [4.65, 6.89, 7.33], [10.47, 0.62, 2.66]]}}, "density": {"method": "The volume that VASP's r²SCAN+rVV10 gave after the learned potential's quench.", "known_error": "It was 4% from the measured density (root mean square) in 45 oxide glasses and dense films.", "g_per_cm3": 5.38}, "thermal_conductivity": {"method": "Calculated by the harmonic theory of Allen and Feldman, in r²SCAN+rVV10 without spin, by our plane-wave PAW DFT code. That relaxed the cell's atoms again at its volume, to 0.003 eV/Å, and found its force constants by perturbation theory, at 500 eV and Γ. They were interpolated to 4×4×4 wavevectors, with the long-ranged forces of the Born charges. A mode's diffusivity sums its couplings to the others by the heat flux, and we gave that sum's delta function a Gaussian's standard deviation of 1.1 meV, which is four spacings of the lower half of the modes. The modes have Bose–Einstein statistics, and the structure is frozen at every temperature. Anharmonicity, the long free paths of sound waves, any electrons' heat and a film's interfaces are left out.", "known_error": "It usually reads low, and it failed its check on films. For about 55 bulk oxide glasses at room temperature, it gave a median 0.8 of the measured value, and 0.65 to 1.1 for eight in ten. About a quarter of those were measured as diffusivities, which we multiplied by our own heat capacities. For 19 oxide and nitride films the median was 0.8 too, but that range was 0.5 to 1.6, and it predicted the changes between one laboratory's films no better than assuming none. In–Zn and In–Ga–Zn oxides read 0.45 to 0.75, and no oxide of Hf or Zr could be checked. Other temperatures are nearly unchecked, and the cold values can be much lower still, as Si₃N₄'s was at 100 K.", "at_300_k_w_per_m_k": 0.991, "along_x_y_and_z_at_300_k_w_per_m_k": [0.954, 1.04, 0.977], "by_temperature_w_per_m_k": {"100 K": 0.497, "150 K": 0.694, "200 K": 0.831, "250 K": 0.925, "300 K": 0.991, "400 K": 1.07, "500 K": 1.12, "600 K": 1.14}}, "dielectric_response": {"method": "Perturbation theory in r²SCAN+rVV10 by our DFT code, on a shifted 2×2×2 mesh, with the ions' part from the harmonic modes at Γ. One soft mode can dominate that part in a cell.", "known_error": "These weren't themselves checked against measurements. In 356 oxide cells both constants were a median 2% above those of a method in VASP, whose static constant erred by about 25% against measured oxides. That one was 1.6 to 1.8 times too high for five of nine films with much La or Zr, and only 0.4 to 0.6 of the four highest measured constants, those of Nb₂O₅, SrTa₂O₆, LaLuO₃ and a bismuth borate.", "electronic_dielectric_constant": 5.54, "static_dielectric_constant": 25.8, "mean_born_charges_e": {"N": -3.2, "O": -2.65, "Si": 3.15, "Y": 4.04, "Zr": 4.87}}, "notes_on_the_results": {"remarks": ["2 of the 6 melts showed Bragg peaks at first, and ended amorphous only when cooled again, faster."]}, "run_times": ["r²SCAN+rVV10 relaxation, perturbation theory with a field and Allen–Feldman sums in our DFT code (101 atoms): 543 s on 16 vCPUs (AMD EPYC)."]}